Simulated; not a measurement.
{"formula": "CdZrBr6", "space_group": "P-31c", "property": "Bader charges", "method": {"name": "r²SCAN+rVV10, with Bader's analysis of the density", "program": "our DFT code", "known_error": "In our tests on over 100 crystals, our DFT code's and VASP's mean charges of an element differed by 0.01 e in the median, and by about 0.3 e at most, in perchlorates, where our DFT code's match a calculation with all the electrons."}, "notes": ["A Bader charge is not an oxidation state: in a salt it's usually smaller, and in an alloy it also counts how the atoms share the space.", "Our own script averages the atoms' charges, and gives any maximum of the density on a bond between two like atoms of a non-metal or metalloid to those atoms.", "The remaining notes are on the crystal's structure and ground state.", "The gap of a halide in r²SCAN+rVV10 is typically 25 to 35% too narrow, by our tests."], "structure": {"cell": {"a": 6.772, "c": 12.474}, "sites": [["Cd", "2a", 0, 0, 0.25], ["Zr", "2c", "1/3", "2/3", 0.25], ["Br", "12i", 0.0204, 0.3485, 0.1258]], "relaxed_in": "r²SCAN+rVV10", "starting_structure": "a calculated one, made by putting other elements into a structure from the Materials Project or the Crystallography Open Database and relaxing it with the learned potential PET-OMat"}, "values": {"mean_charges_e": {"Cd": 1.09, "Zr": 2.28, "Br": -0.56}, "mean_basin_volumes_Å3": {"Cd": 16.7, "Zr": 12.7, "Br": 36.2}}, "ground_state": {"method": "r²SCAN+rVV10", "program": "our DFT code", "energy_above_hull_meV_per_atom": 6, "magnetic_order": "none"}, "run_times": {"this_property": ["Our DFT code, r²SCAN+rVV10 single point with Bader charges (16 atoms, 75 k-points): 40 s on 4 vCPUs (Intel Xeon)."]}}